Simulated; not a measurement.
{"formula": "Ga0.636Al0.364As", "space_group": "F-43m", "property": "random alloy", "of": {"alloy": "Ga1-xAlxAs", "x": 0.364}, "method": {"name": "r²SCAN on a special quasirandom cell of 110 atoms, at 0 K and without the entropy of mixing; the gap is HSE06's without spin–orbit coupling, self-consistent on one k-point, plus what a dense mesh adds in the end members, and with degenerate band edges averaged", "program": "The DFT code, and icet 4.0 for the arrangement", "known_error": "In our tests on 14 alloys of tetrahedral semiconductors, the gap (with spin–orbit coupling, where that was calculated) was on average 0.2 eV narrower than the measured one (mostly at low temperature); outside the nitrides the bowing was on average 0.1 eV off, and usually too small; and six alloys' interaction parameters lay on average 0.03 eV from those fitted to phase diagrams, usually above."}, "notes": ["The gap with spin–orbit coupling is HSE06's, less the 0.10 eV that the coupling takes from the end members' gaps in r²SCAN, in proportion.", "The distances are means over each shared site's 4 nearest atoms.", "The formation energy is relative to fcc Al, α-Ga and black As (not its usual form).", "Our list of phases has no other structure of this formula, so none was compared."], "structure": {"cell": {"a": 5.672}, "sites": [[{"Ga": 0.636, "Al": 0.364}, "4a", 0, 0, 0], ["As", "4c", 0.25, 0.25, 0.25]], "relaxed_in": "r²SCAN", "starting_structure": "one between the relaxed GaAs and AlAs, both begun in the structure of GaAs, which is a measured one from the Crystallography Open Database"}, "values": {"band_gap_eV": 1.85, "band_gap_with_spin_orbit_eV": 1.75, "gap_type": "direct", "valence_top_at": "Γ", "conduction_bottom_at": "Γ", "gaps_to_the_conduction_edge_at_other_points_eV": {"X": 2.06, "L": 2.07}, "bowing_at_this_x_eV": 0.23, "end_members_gaps_in_this_structure_eV": {"GaAs": 1.36, "AlAs": 2.09}, "mixing_energy_meV_per_atom": 3.1, "interaction_parameter_eV_per_shared_site": 0.026, "formation_energy_eV_per_atom": -0.513, "density_g_per_cm3": 4.7, "volume_Å3_per_atom": 22.81, "volume_above_vegards_law_percent": 0.0, "mean_nearest_neighbour_distances_Å": {"Ga–As": 2.46, "Al–As": 2.46}}, "ground_state": {"method": "r²SCAN", "program": "dft", "energy_above_hull_meV_per_atom": 3}, "notes_on_the_results": {"notes": ["The bowing is of the gap at Γ, which is 1.36 eV in GaAs and 2.87 in AlAs.", "The structure is the supercell's average, in GaAs's symmetry, and the atoms lie up to 0.01 Å from its sites. A learned potential took the relaxation's first steps, and DFT finished it."]}, "run_times": {"this_property": ["r²SCAN single point, 6 runs (2 atoms): from 1 s (9×9×9 k-mesh) to 4 s (440 k-points) on 4 vCPUs, summing to 17 s.", "r²SCAN relaxation, 2 runs (2 atoms): 2 s (6×6×6 k-mesh, 2 steps) and 4 s (7×7×7 k-mesh, 4 steps) on 4 vCPUs.", "r²SCAN relaxation (110 atoms, 2×2×2 k-mesh, 3 steps): 15 min on 16 vCPUs (AMD EPYC).", "r²SCAN single point with band energies, 8 runs (2 atoms): from 1 s (8×8×8 k-mesh, bands at 2 k-points) to 3 s (6×6×6 k-mesh, bands at 11 k-points) on 4 vCPUs, summing to 13 s.", "r²SCAN single point with band energies (110 atoms, 1 k-point, bands at 8 k-points): 8.8 min on 16 vCPUs (Intel Xeon).", "The learned potential PET-MAD, relaxations of the shaken end members, with the choice of their supercell (110 atoms): 42 s on 4 vCPUs (Intel Xeon).", "HSE06 single point with band energies, 4 runs (2 atoms, bands at 3 k-points): from 6 s (6×6×6 k-mesh) to 17 s (55 k-points) on 16 vCPUs, summing to 53 s.", "icet and the learned potential PET-MAD, search for a special quasirandom structure, and its relaxation to start DFT from (110 atoms): 28 s on 4 vCPUs (Intel Xeon).", "r²SCAN+SOC single point with band energies, 2 runs (2 atoms, 55 k-points, bands at 3 k-points): 7 to 10 s each on 4 vCPUs.", "HSE06 single point with unfolded bands (110 atoms, 1 k-point, bands at 3 k-points): 31 min on 32 vCPUs (AMD EPYC).", "Together these used 23 vCPU-hours.", "Its runs, timed or not, include those on its pure end members."]}}